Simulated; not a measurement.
{"material": "amorphous SiO₂/largely crystalline HfO₂ with an oxide layer of 50% Hg and 50% Sn", "family": "dipole layers between amorphous silica and largely crystalline hafnia", "design": {"dopant": "Hg", "codopant": "Sn", "share": 50}, "added_cations_1e14_per_cm2": {"Hg": 3.63, "Sn": 3.63}, "method": "Learned potentials made this structure. NEP89 quenched the two films, and PET-MAD relaxed them, and then, with every mass set to 25 u, melted the middle of the stack at 5000 K, held it at 3200 K for 4.5 ps, cooled it to 1400 K in 9 ps and then to 100 K, and relaxed it. r²SCAN at 500 eV (PAW, Γ point, dipole correction) then relaxed it for up to 12 steps, towards 0.12 eV/Å. Atoms tagged 0 stayed where the potentials put them, and those tagged 2 moved as one body. The undoped stacks' and crystalline oxides' values were calculated beforehand in the DFT code, with the same PAW files. A threshold shift is the vacuum step of a blank, which is the same stack with a layer of HfO₂, less this stack's.", "check_against_measurements": "This method missed its check: for six elements, differences between mean shifts were 0.32 V off, where 0.25 was allowed and predicting no change gives 0.44. That supports a large change's direction, and not its size. The other quantities are unchecked. No measured shift was compared for Hg. No measured shift was compared for Sn.", "limits": "There is no silicon channel, gate metal or fixed charge, and the layer was put at the interface by hand. The potentials have no explicit long-range electrostatics. PET-MAD's energies favour large dipoles more than r²SCAN's do, so it probably exaggerates differences between layers. The slab's free faces can set its gap. The melt's height is fixed by an assumed volume for each oxide, which the added thickness mostly repeats.", "note": "This is one small glass. Its step scatters from glass to glass by 0.6 to 1.2 V, depending on the layer, so only the mean of many is a prediction. A state's shares are as the DFT code divides it among the atoms, and another division would give other shares.", "zero_of_the_shifts": "The blank only adds HfO₂ to HfO₂, which should shift nothing, yet its vacuum step lies 0.26 ± 0.05 V from that of the stack with no layer, for an unknown cause. So the zero of these shifts is unsure by about that much, and those from the blank were mostly more negative than the measured ones.", "threshold_shift_of_all_cells_V": {"mean": -0.387, "standard_error": 0.074, "cells": 104, "mean_from_the_stack_with_no_layer": -0.126}, "r2SCAN": {"vacuum_step_hafnia_less_silica_eV": -1.3, "slab_gap_eV": 2.336, "highest_filled_state_shares": {"Si": 0.01, "O": 0.91, "Hf": 0.01, "Sn": 0.01, "Hg": 0.06}, "lowest_empty_state_shares": {"Si": 0.02, "O": 0.55, "Hf": 0.02, "Sn": 0.21, "Hg": 0.2}, "threshold_shift_V": -0.675, "largest_force_left_eV_per_angstrom": 0.112, "dopants": {"Hg": {"effective_coordination_number": 2.15, "oxygen_bond_angstrom": 2.044, "share_of_its_oxygens_on_Si": 0.38, "share_of_its_oxygens_on_Hf": 0.25}, "Sn": {"effective_coordination_number": 4.16, "oxygen_bond_angstrom": 1.978, "share_of_its_oxygens_on_Si": 0.27, "share_of_its_oxygens_on_Hf": 0.4}}, "Si_O_Si_bridges": 43, "oxygens_on_one_Si": 10, "O_O_bonds": 0}, "structure_from_the_learned_potentials": {"cell_angstrom": [10.5, 10.5, 29.0], "elements": "Si Si O O O Si O Si Si O O Si O O Si O O O O O O Si O O Si Si Si Si O O O Si O O O O Si O Si O O O O O Si O O O Si O O Si O Si O O Si O O O Si O Si O O O O O Si O Si O O O O Hf O Hf O Hf O O Hf O Hf Hf O O Hf O O O Hf O Hf O Hf O O O Hf O Hf O Hf Hf O Hf O O O O O O O O O O O O Hf O O O O Hf Hf O O Hf O O O Hf Hf Hf O Hf O O Hf O O O O O O Sn O Sn Hg O O O Hg O O O O O Hg Sn Sn Hg", "tags": "01101100010001111011011010111101100111011111110010010011101000001100010021211111222212222112121221111122111221211121212122121212122221222111221111111111111111111111", "positions_angstrom": [[5.265, 9.789, 6.08], [7.542, 5.769, 9.105], [1.857, 6.526, 13.288], [4.364, 3.748, 6.484], [8.67, 5.41, 10.221], [0.59, 6.036, 12.436], [2.082, 4.79, 7.135], [4.171, 7.804, 8.093], [0.012, 1.104, 6.806], [5.989, 9.382, 10.159], [4.382, 6.175, 7.812], [0.307, 8.926, 5.815], [2.952, 1.602, 7.29], [9.977, 1.82, 13.126], [9.315, 8.407, 11.248], [8.066, 3.548, 13.264], [6.815, 5.713, 12.403], [5.263, 8.869, 7.457], [9.814, 3.301, 11.075], [9.637, 10.004, 11.52], [6.665, 4.502, 8.605], [4.688, 8.801, 10.849], [1.785, 2.931, 9.024], [0.81, 10.486, 5.918], [10.485, 0.32, 12.669], [8.231, 9.89, 6.052], [0.431, 4.461, 16.597], [6.62, 7.04, 11.531], [5.48, 3.55, 13.31], [1.506, 0.518, 12.176], [0.596, 0.721, 8.305], [6.779, 4.535, 13.5], [10.361, 4.726, 13.174], [3.448, 6.298, 5.444], [4.139, 8.991, 5.154], [7.821, 8.098, 11.755], [2.933, 0.651, 11.455], [7.827, 2.22, 9.309], [2.056, 1.378, 8.623], [3.792, 9.812, 11.762], [9.397, 8.238, 9.636], [1.738, 3.506, 16.606], [6.523, 6.697, 9.942], [6.205, 1.136, 12.312], [10.094, 4.632, 10.184], [3.73, 1.976, 11.957], [1.498, 8.148, 5.024], [10.365, 4.466, 8.611], [9.574, 3.358, 12.683], [6.758, 9.815, 5.393], [2.825, 8.132, 7.234], [6.46, 3.078, 9.31], [8.307, 6.558, 7.904], [2.994, 7.885, 5.627], [3.855, 8.083, 9.648], [2.778, 0.632, 9.836], [5.288, 2.47, 12.102], [8.932, 0.849, 6.443], [10.22, 7.406, 12.149], [9.318, 9.075, 5.126], [3.603, 5.219, 6.704], [0.397, 2.699, 6.696], [4.455, 2.186, 7.091], [5.073, 0.924, 6.254], [5.821, 3.251, 10.793], [0.795, 5.469, 10.906], [5.297, 2.321, 8.49], [10.45, 8.149, 7.233], [1.056, 3.74, 7.805], [5.2, 7.7, 11.944], [9.045, 8.014, 8.063], [8.076, 9.159, 7.485], [2.081, 5.64, 23.916], [10.362, 9.802, 13.943], [9.077, 5.64, 23.913], [9.244, 8.672, 18.457], [7.246, 4.535, 18.329], [3.843, 5.966, 19.819], [9.139, 9.799, 20.299], [7.359, 0.633, 19.84], [9.07, 2.831, 23.972], [2.076, 0.39, 23.922], [0.328, 1.682, 23.55], [0.332, 0.428, 21.967], [9.037, 3.265, 18.599], [9.083, 9.519, 22.453], [9.082, 0.391, 23.924], [0.327, 3.154, 22.164], [3.829, 6.93, 23.549], [5.511, 9.779, 20.302], [8.838, 7.062, 19.693], [5.578, 8.08, 23.976], [7.283, 5.796, 19.878], [5.574, 0.39, 23.909], [2.072, 8.51, 18.441], [7.336, 0.423, 21.966], [2.08, 4.268, 22.445], [9.098, 4.548, 20.271], [2.026, 4.572, 20.283], [5.296, 9.953, 15.815], [5.58, 3.261, 18.528], [9.508, 3.673, 16.53], [9.074, 4.265, 22.447], [7.315, 5.676, 21.966], [0.336, 6.043, 19.866], [3.789, 0.667, 19.898], [0.32, 2.19, 18.426], [5.572, 4.27, 22.449], [2.081, 2.832, 23.973], [0.368, 9.967, 18.286], [2.079, 8.082, 23.974], [9.169, 8.227, 16.535], [2.15, 9.778, 20.225], [3.676, 2.003, 18.208], [7.333, 8.4, 22.164], [9.054, 1.806, 20.124], [5.574, 5.638, 23.927], [3.813, 7.407, 18.323], [3.817, 0.421, 21.961], [2.115, 1.836, 20.152], [5.58, 9.512, 22.445], [5.571, 2.83, 23.973], [3.881, 4.529, 18.399], [3.83, 8.397, 22.156], [5.43, 2.455, 16.476], [3.824, 1.681, 23.542], [2.104, 3.304, 18.643], [3.826, 3.144, 22.148], [5.572, 4.513, 20.324], [7.328, 6.93, 23.55], [0.332, 8.4, 22.154], [0.333, 5.678, 21.962], [7.321, 3.15, 22.154], [0.334, 0.736, 19.876], [0.332, 6.934, 23.544], [2.08, 9.518, 22.447], [3.833, 5.674, 21.965], [5.515, 8.558, 18.54], [2.109, 7.064, 20.079], [3.919, 9.984, 18.161], [7.324, 1.684, 23.545], [9.084, 8.08, 23.976], [5.705, 7.075, 19.939], [6.472, 7.322, 17.297], [0.388, 7.428, 18.405], [6.785, 5.233, 14.952], [8.967, 0.673, 15.814], [8.779, 9.311, 15.039], [4.206, 6.679, 15.001], [4.064, 0.868, 16.534], [7.316, 1.894, 15.853], [0.726, 5.802, 15.777], [7.336, 9.666, 18.414], [2.071, 8.407, 16.4], [5.684, 0.035, 13.915], [5.555, 1.801, 19.944], [0.373, 4.771, 18.285], [7.131, 8.406, 14.394], [7.416, 2.042, 18.292], [2.558, 0.919, 15.34], [7.133, 0.422, 9.822], [2.27, 6.91, 15.191], [6.069, 7.015, 15.434], [0.603, 1.099, 15.938]]}, "structure_after_r2SCAN": {"cell_angstrom": [10.5, 10.5, 29.0], "elements": "Si Si O O O Si O Si Si O O Si O O Si O O O O O O Si O O Si Si Si Si O O O Si O O O O Si O Si O O O O O Si O O O Si O O Si O Si O O Si O O O Si O Si O O O O O Si O Si O O O O Hf O Hf O Hf O O Hf O Hf Hf O O Hf O O O Hf O Hf O Hf O O O Hf O Hf O Hf Hf O Hf O O O O O O O O O O O O Hf O O O O Hf Hf O O Hf O O O Hf Hf Hf O Hf O O Hf O O O O O O Sn O Sn Hg O O O Hg O O O O O Hg Sn Sn Hg", "tags": "01101100010001111011011010111101100111011111110010010011101000001100010021211111222212222112121221111122111221211121212122121212122221222111221111111111111111111111", "positions_angstrom": [[5.265, 9.789, 6.08], [7.554, 5.76, 9.109], [1.817, 6.494, 13.374], [4.364, 3.748, 6.484], [8.677, 5.383, 10.226], [0.584, 6.0, 12.466], [2.082, 4.79, 7.135], [4.171, 7.804, 8.093], [0.012, 1.104, 6.806], [5.993, 9.39, 10.177], [4.382, 6.175, 7.812], [0.307, 8.926, 5.815], [2.952, 1.602, 7.29], [9.981, 1.776, 13.137], [9.318, 8.379, 11.262], [8.068, 3.506, 13.199], [6.804, 5.693, 12.408], [5.263, 8.869, 7.457], [9.855, 3.269, 11.066], [9.65, 9.968, 11.56], [6.665, 4.502, 8.605], [4.693, 8.795, 10.855], [1.787, 2.932, 9.021], [0.81, 10.486, 5.918], [10.512, 0.28, 12.697], [8.231, 9.89, 6.052], [0.643, 4.221, 16.772], [6.624, 7.021, 11.536], [5.493, 3.522, 13.324], [1.519, 0.517, 12.183], [0.596, 0.721, 8.305], [6.803, 4.498, 13.489], [10.361, 4.68, 13.182], [3.448, 6.298, 5.444], [4.139, 8.991, 5.154], [7.822, 8.079, 11.769], [2.941, 0.643, 11.454], [7.828, 2.22, 9.298], [2.056, 1.378, 8.623], [3.789, 9.8, 11.758], [9.39, 8.23, 9.643], [1.935, 3.244, 16.8], [6.538, 6.691, 9.944], [6.209, 1.112, 12.313], [10.108, 4.617, 10.191], [3.743, 1.962, 11.961], [1.498, 8.148, 5.024], [10.365, 4.466, 8.611], [9.587, 3.311, 12.67], [6.758, 9.815, 5.393], [2.825, 8.132, 7.234], [6.46, 3.077, 9.311], [8.307, 6.558, 7.904], [2.994, 7.885, 5.627], [3.862, 8.086, 9.647], [2.783, 0.638, 9.836], [5.3, 2.453, 12.11], [8.932, 0.849, 6.443], [10.216, 7.368, 12.162], [9.318, 9.075, 5.126], [3.603, 5.219, 6.704], [0.397, 2.699, 6.696], [4.455, 2.186, 7.091], [5.073, 0.924, 6.254], [5.831, 3.232, 10.798], [0.804, 5.45, 10.928], [5.297, 2.321, 8.49], [10.45, 8.149, 7.233], [1.056, 3.74, 7.805], [5.208, 7.693, 11.943], [9.045, 8.014, 8.063], [8.076, 9.159, 7.485], [2.274, 5.391, 24.101], [10.454, 9.746, 13.964], [9.27, 5.39, 24.098], [9.434, 8.439, 18.6], [7.428, 4.283, 18.509], [4.024, 5.721, 20.007], [9.332, 9.544, 20.464], [7.542, 0.375, 20.019], [9.263, 2.581, 24.157], [2.269, 0.14, 24.107], [0.521, 1.432, 23.735], [0.525, 0.178, 22.151], [9.219, 3.011, 18.776], [9.276, 9.27, 22.638], [9.275, 0.142, 24.109], [0.52, 2.905, 22.349], [4.022, 6.68, 23.733], [5.693, 9.53, 20.479], [9.0, 6.815, 19.821], [5.771, 7.83, 24.16], [7.484, 5.528, 20.076], [5.767, 0.14, 24.094], [2.239, 8.253, 18.614], [7.53, 0.173, 22.151], [2.273, 4.018, 22.63], [9.302, 4.298, 20.445], [2.208, 4.331, 20.472], [5.374, 9.82, 15.779], [5.763, 3.018, 18.722], [9.723, 3.425, 16.714], [9.267, 4.016, 22.631], [7.508, 5.427, 22.151], [0.512, 5.803, 20.044], [3.977, 0.405, 20.076], [0.507, 1.949, 18.626], [5.765, 4.02, 22.634], [2.274, 2.582, 24.158], [0.551, 9.73, 18.463], [2.272, 7.832, 24.159], [9.384, 8.099, 16.642], [2.352, 9.526, 20.386], [3.839, 1.738, 18.391], [7.526, 8.151, 22.348], [9.233, 1.558, 20.304], [5.767, 5.388, 24.112], [3.983, 7.164, 18.526], [4.01, 0.171, 22.146], [2.307, 1.59, 20.35], [5.772, 9.262, 22.63], [5.764, 2.58, 24.158], [4.066, 4.275, 18.6], [4.023, 8.147, 22.34], [5.568, 2.225, 16.662], [4.017, 1.431, 23.727], [2.288, 3.054, 18.848], [4.019, 2.895, 22.332], [5.766, 4.258, 20.509], [7.521, 6.68, 23.735], [0.525, 8.151, 22.338], [0.526, 5.428, 22.146], [7.514, 2.9, 22.339], [0.519, 0.485, 20.062], [0.525, 6.684, 23.729], [2.273, 9.268, 22.632], [4.026, 5.424, 22.149], [5.692, 8.305, 18.703], [2.278, 6.818, 20.256], [4.144, 9.746, 18.289], [7.517, 1.434, 23.729], [9.277, 7.83, 24.161], [5.921, 6.808, 20.06], [6.552, 7.203, 17.298], [0.558, 7.181, 18.57], [6.877, 5.179, 14.946], [9.096, 0.513, 15.893], [8.961, 9.156, 15.13], [4.309, 6.606, 14.957], [4.18, 0.648, 16.682], [7.418, 1.64, 16.042], [0.954, 5.53, 15.907], [7.521, 9.412, 18.591], [2.238, 8.179, 16.562], [5.744, 0.034, 13.936], [5.736, 1.554, 20.119], [0.593, 4.545, 18.449], [7.299, 8.33, 14.463], [7.603, 1.78, 18.463], [2.67, 0.715, 15.495], [7.128, 0.421, 9.798], [2.377, 6.757, 15.261], [6.166, 6.959, 15.431], [0.718, 1.007, 16.051]]}, "run_times": ["melt and quench of 2 cells with the learned potential PET-MAD, 64 runs (164 atoms): 2,399 to 5,592 s each on 4 vCPUs (AMD EPYC, Intel Xeon).", "r²SCAN relaxation, 123 runs (164 atoms): 128 to 1,615 s each on 16 vCPUs (AMD EPYC, Intel Xeon).", "HSE06 single point, 4 runs (164 atoms): 412 to 1,012 s each on 16 vCPUs (AMD EPYC, Intel Xeon)."]}